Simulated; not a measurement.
{"formula": "K4CuGe2O7", "space_group": "P-1", "property": "relaxed structure and formation energy", "method": {"name": "r²SCAN", "program": "dft", "known_error": "On oxides and halides in our tests, it missed measured formation enthalpies by 0.07 eV per atom and volumes by 1% on average. Its competing phases and elements may have used any of our builds. Put on one zero, their energies agreed within 0.13 meV per atom in nine of ten, but about one magnetic run in fifty ended in another state."}, "notes": ["A learned potential took the relaxation's first steps, and DFT finished it. No distortion of lower symmetry was looked for, except any that an order of spins or orbitals brings, so the crystal may be unstable against one.", "The hull is built from a list of measured and predicted phases of these elements, in the same method. Most of those were relaxed by a learned potential and then loosely by DFT, which in a few left the potential's cell as it was.", "In our tests the cohesive energies of 22 transition metals missed by 0.4 eV per atom on average, and a compound carries its elements' errors in proportion.", "A label such as K1 counts that element's sites, in the structure's order.", "The formation energy is relative to bcc K, fcc Cu, diamond Ge and O₂ molecules.", "Our list of phases has no other structure of this formula, so none was compared.", "Its gap is called direct or indirect in the zone of the magnetic cell, which is twice as large as the crystal's primitive cell and folds its bands.", "r²SCAN can choose the wrong magnetic order, or give one to a crystal that really has none."], "caution": "Some of these results are doubtful; see the notes after them.", "values": {"formation_energy_eV_per_atom": -1.729, "energy_above_hull_meV_per_atom": 38, "cohesive_energy_eV_per_atom": 4.22, "band_gap_eV": 1.77, "gap_is_direct": false, "least_direct_gap_eV": 1.78, "density_g_per_cm3": 3.18, "volume_Å3_per_atom": 17.78, "magnetic_order": "antiferromagnetic", "kind_of_order_is_decided_in_this_method": true, "net_moment_μB_per_formula_unit": 0.0, "dimensions_of_bonding": 3, "is_polar": false, "nearest_neighbours_Å": {"Ge–O": 1.71, "Cu–O": 1.97, "K–O": 2.64}, "neighbours": {"K1": "7 O at 2.71 to 3.20 Å [1 more O at 3.53 Å]", "K2": "6 O at 2.64 to 3.02 Å", "Cu": "4 O at 1.97 Å [CuO₄ square, angles 84 to 96°]", "Ge": "4 O (1 at 1.71, 2 at 1.77 and 1 at 1.78 Å) [GeO₄ tetrahedron, angles 97 to 118°]", "O1": "2 Ge at 1.78 Å (180° apart) and 4 K (2 at 3.00 and 2 at 3.02 Å)", "O2": "1 Ge at 1.77 Å, 1 Cu at 1.97 Å (Ge–O–Cu 90°) and 3 K (1 at 2.69, 1 at 2.87 and 1 at 3.20 Å)", "O3": "1 Ge at 1.71 Å and 4 K at 2.64 to 2.96 Å", "O4": "1 Ge at 1.77 Å, 1 Cu at 1.97 Å (Ge–O–Cu 89°) and 4 K at 2.66 to 3.04 Å"}, "shortest_distances_of_other_pairs_Å": {"Cu–Ge": 2.64, "K–Ge": 3.25, "K–Cu": 3.53, "K–K": 3.56, "Ge–Ge": 3.57}, "lowest_mixture_of_other_formulas": [{"formula": "K2GeO3", "space_group": "Cmce", "share_of_atoms": 0.857, "formation_energy_eV_per_atom": -1.932, "structure_is_by_analogy": true}, {"formula": "CuO", "space_group": "C2/c", "share_of_atoms": 0.143, "formation_energy_eV_per_atom": -0.771, "structure_is_from": "the Materials Project"}], "energy_above_that_mixture_meV_per_atom": 38}, "structure": {"cell": {"a": 6.122, "b": 6.951, "c": 6.982, "alpha": 114.36, "beta": 98.27, "gamma": 105.91}, "sites": [["K", "2i", 0.193, 0.4262, 0.7809], ["K", "2i", 0.4415, 0.95, 0.7226], ["Cu", "1a", 0, 0, 0], ["Ge", "2i", 0.2669, 0.431, 0.2697], ["O", "1h", 0.5, 0.5, 0.5], ["O", "2i", 0.0051, 0.7461, 0.7349], ["O", "2i", 0.2776, 0.6766, 0.2625], ["O", "2i", 0.3065, 0.2209, 0.0392]], "relaxed_in": "r²SCAN", "before_relaxation": {"source": "a calculated one from the Open Quantum Materials Database", "space_group": "P-1", "cell": {"a": 6.146, "b": 6.906, "c": 6.931, "alpha": 113.8, "beta": 98.75, "gamma": 106.12}, "sites": [["K", "2i", 0.1887, 0.4195, 0.7742], ["K", "2i", 0.4387, 0.948, 0.7208], ["Cu", "1a", 0, 0, 0], ["Ge", "2i", 0.2656, 0.4317, 0.267], ["O", "1h", 0.5, 0.5, 0.5], ["O", "2i", 0.0045, 0.7452, 0.7294], ["O", "2i", 0.2757, 0.6796, 0.2569], ["O", "2i", 0.3069, 0.2199, 0.0361]]}}, "notes_on_the_results": {"notes": ["Through its 4 O, Cu shares edges with 2 Ge. Through its 4 O, Ge shares an edge with 1 Cu, and a corner with 1 Ge (Ge–O–Ge 180°). That count leaves out K.", "Without a U, the gap in r²SCAN of a compound with moments on an open d shell can be several times too narrow."]}, "run_times": {"relaxation_and_ground_state": ["The learned potential PET-MAD, first guess at the structure, which DFT may not use (14 atoms): 13 s on 4 vCPUs (Intel Xeon).", "r²SCAN single point, 11 runs (spin-polarised): from 7 s (28 atoms, 18 k-points, light settings) to 30 s (14 atoms, 180 k-points) on 16 vCPUs, summing to 2.6 min.", "r²SCAN single point, 8 runs (14 atoms, 36 k-points, light settings): from 14 s to 30 s (spin-polarised) on 4 vCPUs (Intel Xeon), summing to 3.2 min.", "r²SCAN relaxation (14 atoms, 45 k-points, spin-polarised, 6 steps): 24 s on 16 vCPUs (Intel Xeon).", "r²SCAN single point with band energies, 2 runs (28 atoms, 90 k-points, spin-polarised): 70 s (bands at 52 k-points) and 96 s (bands at 88 k-points) on 16 vCPUs (Intel Xeon).", "Together these used 1.8 vCPU-hours."]}}